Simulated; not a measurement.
{"formula": "KCuCoCl5", "space_group": "C2/c", "property": "electric field gradients and quadrupole couplings", "method": {"name": "r²SCAN+U+rVV10 (U = 2.3 eV on Co)", "program": "dft", "known_error": "In our tests on 74 crystals, none a known magnet or with a U, 83 quadrupole couplings lay typically 10% from the measured ones, but small ones can be far off, and in four salts with nearly degenerate d orbitals Fe's Mössbauer splittings were mostly 1.6 to 3 times too large."}, "notes": ["The gradients are for atoms at rest. Vzz is the tensor's principal value of largest size. A coupling is the size of eQVzz/h, for the isotope's tabulated quadrupole moment Q (Stone, IAEA, INDC(NDS)-0833, 2021). A site's number counts its element's sites in the structure's order.", "The remaining notes are on the crystal's structure and ground state.", "r²SCAN binds monovalent Cu in halides too weakly against divalent Cu and the metal, by 0.3 to 0.5 eV for each Cu atom in our tests against measurement. So it makes the real CuCl, CuBr and CuI unstable, and halides with less Cu too stable.", "r²SCAN+U+rVV10 can choose the wrong magnetic order, or give one to a crystal that really has none."], "caution": "Some of these results are doubtful; see the notes after them.", "structure": {"cell": {"a": 8.654, "b": 11.108, "c": 8.476, "beta": 108.92}, "sites": [["K", "4e", 0, 0.3591, 0.25], ["Cu", "4a", 0, 0, 0], ["Co", "4e", 0, 0.7006, 0.25], ["Cl", "4e", 0, 0.0741, 0.25], ["Cl", "8f", 0.1242, 0.1798, 0.6077], ["Cl", "8f", 0.1756, 0.4127, 0.9496]], "relaxed_in": "r²SCAN+U+rVV10 (U = 2.3 eV on Co)", "starting_structure": "a calculated one from the Alexandria database"}, "values": {"sites": {"K": {"Vzz_1e21_V_per_m2": 1.11, "asymmetry": 0.35, "isotope": "39K", "quadrupole_coupling_size_MHz": 1.62, "highest_NQR_line_MHz": 0.827}, "Cu": {"Vzz_1e21_V_per_m2": -14.0, "asymmetry": 0.02, "isotope": "63Cu", "quadrupole_coupling_size_MHz": 74.5, "highest_NQR_line_MHz": 37.3}, "Co": {"Vzz_1e21_V_per_m2": -2.23, "asymmetry": 0.82, "isotope": "59Co", "quadrupole_coupling_size_MHz": 22.7, "highest_NQR_line_MHz": 4.5}, "Cl1": {"Vzz_1e21_V_per_m2": 19.6, "asymmetry": 0.38, "isotope": "35Cl", "quadrupole_coupling_size_MHz": 38.8, "highest_NQR_line_MHz": 19.8}, "Cl2": {"Vzz_1e21_V_per_m2": 13.0, "asymmetry": 0.72, "isotope": "35Cl", "quadrupole_coupling_size_MHz": 25.7, "highest_NQR_line_MHz": 13.9}, "Cl3": {"Vzz_1e21_V_per_m2": 9.65, "asymmetry": 0.22, "isotope": "35Cl", "quadrupole_coupling_size_MHz": 19.1, "highest_NQR_line_MHz": 9.61}}}, "ground_state": {"method": "r²SCAN+U+rVV10", "program": "dft", "energy_above_hull_meV_per_atom": 42, "magnetic_order": "antiferromagnetic"}, "notes_on_the_results": {"notes": ["Among the atoms of Cu, Vzz lies along 2 different directions.", "By Löwdin's projections, Cu's d orbitals hold 9.42 electrons, and dxy + dx²−y² − (dxz + dyz)/2 − dz² is −0.51, with z along the axis of Vzz. These counts move charge from anions to cations, so they compare only between sites with like neighbours, and to about 0.03 electron. A positive imbalance makes Vzz more positive, but uneven p orbitals, which aren't counted, often outweigh it.", "The gradients are those of the magnetic state, whose order, uneven filling of the orbitals or slight distortion can give a site a gradient or an asymmetry that the structure's symmetry forbids. Where it makes a site's atoms differ, the largest is given. Vzz runs from +1.07 to +1.11 at K, from −2.23 to +2.15 at Co, from +15.7 to +19.6 at Cl1 and from +11.3 to +13.0 at Cl2. An NQR line leaves out the hyperfine field of that order, which would split it.", "Where the asymmetry is near 1, Vzz's sign and axis say little.", "The remaining notes are on the crystal's structure and ground state.", "In its magnetic order, a distortion shifts atoms by up to 0.04 Å, which is averaged out in the structure that is given.", "The electrons with a U may settle in several states, and this is the lowest that a search found in this cell.", "The crystal has moments on Cu, which has no U, and in our tests on such compounds the gap in r²SCAN+U+rVV10 was typically a third of HSE06's."]}, "run_times": {"this_property": ["r²SCAN+U+rVV10 single point with electric field gradients (32 atoms, 72 k-points, spin-polarised): 13 min on 16 vCPUs (Intel Xeon).", "r²SCAN+U+rVV10 single point (32 atoms, 72 k-points, spin-polarised): 14 min on 16 vCPUs (Intel Xeon).", "Together these used 7.2 vCPU-hours."]}}